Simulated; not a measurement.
{"material": "KTaO₃/SrTi₀.₂₅Ge₀.₇₅O₃ on SrTiO₃(001)", "family": "junctions of perovskite oxides", "design": {"substrate": "SrTiO3", "face": "001", "first": "KTaO3", "second": "SrTi0.25Ge0.75O3"}, "junction": "KTaO₃/SrTi₀.₂₅Ge₀.₇₅O₃ on SrTiO₃(001)", "structure": "perovskite", "substrate": "SrTiO₃", "face": "(001)", "method": {"program": "dft", "version": "0.2.0 for most permittivities and relaxations of superlattices", "settings": "PAW at 520 eV. Each layer is relaxed in r²SCAN as a strained bulk crystal. Its band edges are those of a dielectric-dependent hybrid, which is PBE0 with its share of exact exchange set once to the inverse of the layer's electronic permittivity in r²SCAN. r²SCAN adds the shifts from a finer k-mesh and from spin–orbit coupling. The potentials at the atoms of an r²SCAN superlattice line up the two layers, whose middles are held while the interfaces relax, and the barriers are the mean of its two interfaces'."}, "check_against_measurements": {"summary": "The barrier for holes was compared with five measured junctions (Schafranek et al., 2011; Treske et al., 2015; Baniecki et al., 2017; Kim et al., 2019; Hoffmann et al., 2026), which are too few for a verdict. Two of the five are photoemission values that their authors think 0.3 and 0.4 eV too small, and two more junctions were left out since laboratories disagree. Its mean error was 0.58 eV in a value, more than the measured values' mean size of 0.34 eV, and 0.43 eV in a change between two junctions, which beats predicting no change (0.73 eV) only through one of the five. Two barriers calculated as 1.1 eV were measured as 0.16 and 0.30 eV, and one calculated as −0.54 eV as 0.15 eV. HSE06, which hadn't been chosen beforehand, did better on the same five, with 0.37 eV in a value and 0.16 eV in a change. The barrier for electrons did worse than predicting no change, with a mean error of 1.2 eV on six junctions, whose values were derived from valence offsets and gaps, or from tunnelling fits that their authors call underestimates (Kim et al., 2017 and 2019; Cho et al., 2021). Alloys and the gaps are unchecked.", "properties": {"barrier for holes": {"bar": "missed, with too few cases, an error in a change of 0.43 eV, against a bar of 0.35 and 0.73 for predicting no change, and an error in a value of 0.58 eV, against a bar of 0.17", "least_change_taken_as_resolved": "0.75 eV"}}, "failed": {"barrier for electrons": "an error in a change of 0.83 eV, against a bar of 0.13 and 0.27 for predicting no change"}}, "warnings": "An alloy is one small ordered cell, the interfaces are undoped, and the atoms don't vibrate. Whether a layer could be grown, or would relax its strain, separate or take another structure, is untested. Each bulk layer keeps a centre of inversion, so a ferroelectric is calculated unpolarised. The superlattice's free planes can polarise. In five junctions with a titanate, barring their moves in the plane changed the r²SCAN line-up by up to 0.05 eV. Relaxed in the DFT code's r²SCAN, eleven alloys' lattice constants lay from 0.1% below to 0.8% above the interpolated ones, so an alloy's strains can be out by that much. Two B cations in equal amounts are in rock-salt order, whose gap may be far from a random alloy's. The layers share an AO plane at one interface and a BO₂ plane at the other, and the barriers are the mean of the two. Those planes leave no charge even where the cations' valences differ, so any electron gas is left out.", "definitions": "The barrier for electrons is the second layer's conduction edge less the first's, and that for holes is the first's valence edge less the second's. Of the four methods, the last is the result, and the only one that the check against measurements speaks of. The substrate only sets the lattice in the plane. Strain is positive under tension, against a lattice that in an alloy is interpolated linearly between calculated ones.", "barriers_from_the_first_layer_into_the_second_eV": {"r²SCAN": {"electrons": 0.541, "holes": -0.591}, "HSE06": {"electrons": 0.53, "holes": -0.488}, "dielectric-dependent hybrid": {"electrons": 0.535, "holes": -0.407}, "that hybrid with spin–orbit coupling": {"electrons": 0.681, "holes": -0.412}}, "calculated_alignment": "staggered (type II)", "layers": [{"material": "KTaO₃", "is_an_ordered_model_of_an_alloy": false, "strains_along_the_cell_vectors_in_the_plane_percent": [-2.11, -2.11], "principal_strains_in_the_plane_percent": [-2.11, -2.11], "strain_along_the_growth_percent": 0.8, "mean_bonds_A": {"Ta–O": 1.972}, "mean_B_O_B_angles_degrees": {"in the plane": 179.8, "across the plane": 180.0}, "electronic_permittivity_r2scan": 4.86, "share_of_exact_exchange": 0.206, "orbitals_of_the_edges_r2scan": {"valence": {"O 2p": 0.999}, "conduction": {"Ta 5d": 1.0}}, "gap_eV": {"r²SCAN": 2.68, "HSE06": 3.64, "dielectric-dependent hybrid": 3.999, "that hybrid with spin–orbit coupling": 3.854}, "structure_before_relaxing_A": {"symbols": ["O", "O", "O", "O", "O", "O", "O", "O", "O", "O", "O", "O", "Ta", "Ta", "Ta", "Ta", "K", "K", "K", "K"], "cell": [[5.524, 0.0, 0.0], [0.0, 5.524, 0.0], [0.0, 0.0, 8.082705]], "positions": [[1.2429, 1.5191, -0.202078], [4.0049, 1.2429, 0.202078], [1.5191, 4.2811, -0.202078], [4.2811, 4.0049, 0.202078], [0.276186, 0.0, 2.020676], [2.485814, 2.762, 2.020676], [1.2429, 1.5191, 4.24343], [4.0049, 1.2429, 3.839274], [1.5191, 4.2811, 4.24343], [4.2811, 4.0049, 3.839274], [-0.276186, 0.0, 6.062029], [3.038186, 2.762, 6.062029], [0.0, 0.0, 0.0], [2.762, 2.762, 0.0], [0.0, 0.0, 4.041352], [2.762, 2.762, 4.041352], [2.762, 0.0, 2.020676], [0.0, 2.762, 2.020676], [2.762, 0.0, 6.062029], [0.0, 2.762, 6.062029]]}, "structure_after_relaxing_A": {"symbols": ["O", "O", "O", "O", "O", "O", "O", "O", "O", "O", "O", "O", "Ta", "Ta", "Ta", "Ta", "K", "K", "K", "K"], "cell": [[5.524, 0.0, 0.0], [0.0, 5.524, 0.0], [0.0, 0.0, 8.043456]], "positions": [[1.378832, 1.383162, 8.042561], [4.140832, 1.378838, 0.000896], [1.383168, 4.145162, 8.042561], [4.145168, 4.140838, 0.000896], [0.00083, 0.000186, 2.010864], [2.76117, 2.762186, 2.010864], [1.378832, 1.383162, 4.022624], [4.140832, 1.378838, 4.020832], [1.383168, 4.145162, 4.022624], [4.145168, 4.140838, 4.020832], [5.52317, -0.000186, 6.032592], [2.76283, 2.761814, 6.032592], [0.0, 0.0, -0.0], [2.762, 2.762, -0.0], [0.0, 0.0, 4.021728], [2.762, 2.762, 4.021728], [2.761977, -3e-06, 2.010864], [2.3e-05, 2.761997, 2.010864], [2.762023, 3e-06, 6.032592], [-2.3e-05, 2.762003, 6.032592]]}}, {"material": "SrTi₀.₂₅Ge₀.₇₅O₃", "is_an_ordered_model_of_an_alloy": true, "strains_along_the_cell_vectors_in_the_plane_percent": [2.03, 2.03], "principal_strains_in_the_plane_percent": [2.03, 2.03], "strain_along_the_growth_percent": -1.37, "mean_bonds_A": {"Ti–O": 1.969, "Ge–O": 1.919}, "mean_B_O_B_angles_degrees": {"in the plane": 180.0, "across the plane": 180.0}, "electronic_permittivity_r2scan": 4.53, "share_of_exact_exchange": 0.221, "orbitals_of_the_edges_r2scan": {"valence": {"O 2p": 1.0}, "conduction": {"O 2s": 0.181, "O 2p": 0.206, "Ti 4s": 0.029, "Ti 3d": 0.022, "Ge 4s": 0.55, "Sr 5s": 0.006}}, "gap_eV": {"r²SCAN": 2.63, "HSE06": 3.683, "dielectric-dependent hybrid": 4.127, "that hybrid with spin–orbit coupling": 4.123}, "structure_before_relaxing_A": {"symbols": ["O", "O", "O", "O", "O", "O", "O", "O", "O", "O", "O", "O", "Ti", "Ge", "Ge", "Ge", "Sr", "Sr", "Sr", "Sr"], "cell": [[5.524, 0.0, 0.0], [0.0, 5.524, 0.0], [0.0, 0.0, 7.565147]], "positions": [[1.2429, 1.5191, -0.189118], [4.0049, 1.2429, 0.189118], [1.5191, 4.2811, -0.189118], [4.2811, 4.0049, 0.189118], [0.276216, 0.0, 1.891287], [2.485784, 2.762, 1.891287], [1.2429, 1.5191, 3.971691], [4.0049, 1.2429, 3.593456], [1.5191, 4.2811, 3.971691], [4.2811, 4.0049, 3.593456], [-0.276216, 0.0, 5.673861], [3.038216, 2.762, 5.673861], [0.0, 0.0, 0.0], [2.762, 2.762, 0.0], [0.0, 0.0, 3.782574], [2.762, 2.762, 3.782574], [2.762, 0.0, 1.891287], [0.0, 2.762, 1.891287], [2.762, 0.0, 5.673861], [0.0, 2.762, 5.673861]]}, "structure_after_relaxing_A": {"symbols": ["O", "O", "O", "O", "O", "O", "O", "O", "O", "O", "O", "O", "Ti", "Ge", "Ge", "Ge", "Sr", "Sr", "Sr", "Sr"], "cell": [[5.524, 0.0, 0.0], [0.0, 5.524, 0.0], [-6.1e-05, -6.6e-05, 7.552254]], "positions": [[1.40467, 1.404738, 7.551756], [4.119176, 1.404715, 0.000456], [1.404764, 4.11922, 7.551797], [4.11927, 4.119196, 0.000498], [0.000668, -9e-06, 1.93235], [2.76111, 2.761917, 1.904357], [1.382997, 1.383132, 3.776714], [4.140759, 1.382972, 3.775597], [1.38318, 4.140962, 3.776656], [4.140943, 4.140802, 3.77554], [5.523272, -5.7e-05, 5.619904], [2.76283, 2.762017, 5.647897], [-0.0, 0.0, 0.0], [2.762, 2.762, 0.0], [-3e-05, -3.3e-05, 3.776127], [2.76197, 2.761967, 3.776127], [2.76188, 1.4e-05, 1.912869], [8.1e-05, 2.762011, 1.912841], [2.762059, -8e-05, 5.639385], [-0.000142, 2.761924, 5.639413]]}}], "superlattice": {"thicknesses_A": {"KTaO₃": 22.1, "SrTi₀.₂₅Ge₀.₇₅O₃": 24.5}, "atoms_held": [1, 3, 6, 8, 11, 14, 17, 20, 23, 26, 29, 31, 34, 36, 39, 42, 45, 48, 51, 53, 56, 59, 63, 66, 70, 73, 76, 79, 82, 85, 89, 92, 95, 98, 102, 105, 108, 111, 115, 118], "structure_before_relaxing_A": {"symbols": ["O", "O", "O", "O", "O", "O", "O", "O", "O", "O", "O", "O", "O", "O", "O", "O", "O", "O", "O", "O", "O", "O", "O", "O", "O", "O", "O", "O", "O", "O", "O", "O", "O", "Ta", "Ta", "Ta", "Ta", "Ta", "Ta", "Ta", "Ta", "Ta", "Ta", "Ta", "K", "K", "K", "K", "K", "K", "K", "K", "K", "K", "K", "O", "O", "O", "O", "O", "O", "O", "O", "O", "O", "O", "O", "O", "O", "O", "O", "O", "O", "O", "O", "O", "O", "O", "O", "O", "O", "O", "O", "O", "O", "O", "O", "O", "O", "O", "O", "O", "O", "O", "Ti", "Ti", "Ti", "Ge", "Ge", "Ge", "Ge", "Ge", "Ge", "Ge", "Ge", "Ge", "Ge", "Sr", "Sr", "Sr", "Sr", "Sr", "Sr", "Sr", "Sr", "Sr", "Sr", "Sr", "Sr", "Sr"], "cell": [[5.524, 0.0, 0.0], [0.0, 5.524, 0.0], [-0.000198, -0.000214, 46.66433]], "positions": [[1.378634, 1.382948, 46.663434], [1.378832, 1.383162, 8.042561], [1.378832, 1.383162, 16.086017], [4.140832, 1.378838, 8.044352], [4.140832, 1.378838, 16.087808], [1.38297, 4.144948, 46.663434], [1.383168, 4.145162, 8.042561], [1.383168, 4.145162, 16.086017], [4.145168, 4.140838, 8.044352], [4.145168, 4.140838, 16.087808], [0.00083, 0.000186, 2.010864], [0.00083, 0.000186, 10.05432], [0.00083, 0.000186, 18.097776], [2.76117, 2.762186, 2.010864], [2.76117, 2.762186, 10.05432], [2.76117, 2.762186, 18.097776], [1.378832, 1.383162, 4.022624], [1.378832, 1.383162, 12.06608], [1.378832, 1.383162, 20.109536], [4.140832, 1.378838, 4.020832], [4.140832, 1.378838, 12.064288], [4.140832, 1.378838, 20.107744], [1.383168, 4.145162, 4.022624], [1.383168, 4.145162, 12.06608], [1.383168, 4.145162, 20.109536], [4.145168, 4.140838, 4.020832], [4.145168, 4.140838, 12.064288], [4.145168, 4.140838, 20.107744], [5.52317, 5.523814, 6.032592], [5.52317, 5.523814, 14.076048], [2.76283, 2.761814, 6.032592], [2.76283, 2.761814, 14.076048], [2.76283, 2.761814, 22.119504], [0.0, 0.0, -0.0], [0.0, 0.0, 8.043456], [0.0, 0.0, 16.086912], [2.762, 2.762, 8.043456], [2.762, 2.762, 16.086912], [0.0, 0.0, 4.021728], [0.0, 0.0, 12.065184], [0.0, 0.0, 20.10864], [2.762, 2.762, 4.021728], [2.762, 2.762, 12.065184], [2.762, 2.762, 20.10864], [2.761977, -3e-06, 2.010864], [2.761977, -3e-06, 10.05432], [2.761977, -3e-06, 18.097776], [2.3e-05, 2.761997, 2.010864], [2.3e-05, 2.761997, 10.05432], [2.3e-05, 2.761997, 18.097776], [2.762023, 3e-06, 6.032592], [2.762023, 3e-06, 14.076048], [-2.3e-05, 2.762003, 6.032592], [-2.3e-05, 2.762003, 14.076048], [-2.3e-05, 2.762003, 22.119504], [1.404715, 1.404787, 24.00707], [1.404654, 1.404721, 31.559324], [1.404593, 1.404655, 39.111578], [4.11916, 1.404698, 24.008024], [4.119099, 1.404632, 31.560278], [4.119038, 1.404566, 39.112532], [4.119176, 1.404715, 0.000456], [1.404809, 4.119269, 24.007111], [1.404748, 4.119203, 31.559365], [1.404687, 4.119137, 39.111619], [4.119254, 4.119179, 24.008066], [4.119193, 4.119113, 31.56032], [4.119132, 4.119047, 39.112574], [4.11927, 4.119196, 0.000498], [0.000652, -2.6e-05, 25.939918], [0.000591, -9.2e-05, 33.492172], [0.00053, -0.000158, 41.044426], [2.761094, 2.7619, 25.911925], [2.761033, 2.761834, 33.464179], [2.760972, 2.761768, 41.016433], [1.382981, 1.383115, 27.784282], [1.38292, 1.383049, 35.336536], [1.382859, 1.382983, 42.88879], [4.140743, 1.382955, 27.783165], [4.140682, 1.382889, 35.335419], [4.140621, 1.382823, 42.887673], [1.383164, 4.140945, 27.784224], [1.383103, 4.140879, 35.336478], [1.383042, 4.140813, 42.888732], [4.140927, 4.140785, 27.783108], [4.140866, 4.140719, 35.335362], [4.140805, 4.140653, 42.887616], [5.523317, -8e-06, 22.075218], [5.523256, -7.4e-05, 29.627472], [5.523195, -0.00014, 37.179726], [5.523134, -0.000206, 44.73198], [2.762814, 2.762, 29.655465], [2.762753, 2.761934, 37.207719], [2.762692, 2.761868, 44.759973], [-1.6e-05, -1.7e-05, 24.007568], [-7.7e-05, -8.3e-05, 31.559822], [-0.000138, -0.000149, 39.112076], [2.761984, 2.761983, 24.007568], [2.761923, 2.761917, 31.559822], [2.761862, 2.761851, 39.112076], [2.762, 2.762, 0.0], [-4.6e-05, -5e-05, 27.783695], [-0.000107, -0.000116, 35.335949], [-0.000168, -0.000182, 42.888203], [2.761954, 2.76195, 27.783695], [2.761893, 2.761884, 35.335949], [2.761832, 2.761818, 42.888203], [2.761864, -3e-06, 25.920437], [2.761803, -6.9e-05, 33.472691], [2.761742, -0.000135, 41.024945], [6.5e-05, 2.761994, 25.920409], [4e-06, 2.761928, 33.472663], [-5.7e-05, 2.761862, 41.024917], [2.762104, -3.1e-05, 22.094699], [2.762043, -9.7e-05, 29.646953], [2.761982, -0.000163, 37.199207], [2.761921, 5.523771, 44.751461], [5.523842, 2.761907, 29.646981], [5.523781, 2.761841, 37.199235], [5.52372, 2.761775, 44.751489]]}, "structure_after_relaxing_A": {"symbols": ["O", "O", "O", "O", "O", "O", "O", "O", "O", "O", "O", "O", "O", "O", "O", "O", "O", "O", "O", "O", "O", "O", "O", "O", "O", "O", "O", "O", "O", "O", "O", "O", "O", "Ta", "Ta", "Ta", "Ta", "Ta", "Ta", "Ta", "Ta", "Ta", "Ta", "Ta", "K", "K", "K", "K", "K", "K", "K", "K", "K", "K", "K", "O", "O", "O", "O", "O", "O", "O", "O", "O", "O", "O", "O", "O", "O", "O", "O", "O", "O", "O", "O", "O", "O", "O", "O", "O", "O", "O", "O", "O", "O", "O", "O", "O", "O", "O", "O", "O", "O", "O", "Ti", "Ti", "Ti", "Ge", "Ge", "Ge", "Ge", "Ge", "Ge", "Ge", "Ge", "Ge", "Ge", "Sr", "Sr", "Sr", "Sr", "Sr", "Sr", "Sr", "Sr", "Sr", "Sr", "Sr", "Sr", "Sr"], "cell": [[5.524, 0.0, 0.0], [0.0, 5.524, 0.0], [-0.000198, -0.000214, 46.66433]], "positions": [[1.405717, 1.406021, 46.651395], [1.378832, 1.383162, 8.042561], [1.382143, 1.381422, 16.084307], [4.140832, 1.378838, 8.044352], [4.144524, 1.383042, 16.084962], [1.404783, 4.11631, 46.651705], [1.383168, 4.145162, 8.042561], [1.380726, 4.142107, 16.084783], [4.145168, 4.140838, 8.044352], [4.142612, 4.143804, 16.085215], [6.8e-05, -0.000172, 2.028612], [0.00083, 0.000186, 10.05432], [0.001055, 0.001564, 18.084035], [2.761189, 2.762172, 1.98777], [2.76117, 2.762186, 10.05432], [2.762952, 2.762426, 18.097437], [1.379086, 1.378455, 4.020587], [1.378832, 1.383162, 12.06608], [1.388515, 1.377406, 20.112944], [4.144765, 1.377027, 4.020494], [4.140832, 1.378838, 12.064288], [4.116198, 1.355621, 20.116474], [1.380542, 4.146172, 4.02093], [1.383168, 4.145162, 12.06608], [1.410239, 4.171202, 20.114378], [4.148246, 4.142652, 4.020159], [4.145168, 4.140838, 12.064288], [4.137587, 4.1499, 20.112617], [5.523711, 5.523829, 6.038892], [5.52317, 5.523814, 14.076048], [2.762574, 2.762114, 6.0257], [2.76283, 2.761814, 14.076048], [2.762542, 2.765353, 22.08669], [0.002151, -3.9e-05, 0.096789], [0.0, 0.0, 8.043456], [0.000516, 6.7e-05, 16.077562], [2.762, 2.762, 8.043456], [2.762623, 2.76195, 16.084046], [-0.000313, 0.000788, 4.063028], [0.0, 0.0, 12.065184], [0.001578, 0.000923, 20.094815], [2.76165, 2.762868, 3.967446], [2.762, 2.762, 12.065184], [2.763377, 2.762932, 20.113113], [2.763111, 0.000337, 1.994605], [2.761977, -3e-06, 10.05432], [2.762951, 0.000594, 18.080553], [-0.000144, 2.761901, 1.994643], [2.3e-05, 2.761997, 10.05432], [0.001121, 2.763015, 18.091572], [2.762156, 0.000131, 6.028445], [2.762023, 3e-06, 14.076048], [4.4e-05, 2.762022, 6.028486], [-2.3e-05, 2.762003, 14.076048], [0.001916, 2.764522, 22.164614], [1.426966, 1.383705, 24.033933], [1.404654, 1.404721, 31.559324], [1.404805, 1.404644, 39.115589], [4.098192, 1.383631, 24.034377], [4.119099, 1.404632, 31.560278], [4.119143, 1.404657, 39.115781], [4.116541, 1.406442, -0.013874], [1.426838, 4.145874, 24.035248], [1.404748, 4.119203, 31.559365], [1.404791, 4.118925, 39.11606], [4.097659, 4.146258, 24.03567], [4.119193, 4.119113, 31.56032], [4.119076, 4.118994, 39.11626], [4.115969, 4.117767, -0.013387], [0.001518, 0.003443, 25.955566], [0.000591, -9.2e-05, 33.492172], [-0.000678, 0.000438, 41.046889], [2.7608, 2.763172, 25.927277], [2.761033, 2.761834, 33.464179], [2.762186, 2.760992, 41.027171], [1.38167, 1.385551, 27.797658], [1.38292, 1.383049, 35.336536], [1.380979, 1.380828, 42.897436], [4.142654, 1.384281, 27.795829], [4.140682, 1.382889, 35.335419], [4.142467, 1.381188, 42.898473], [1.383074, 4.143041, 27.795939], [1.383103, 4.140879, 35.336478], [1.381085, 4.142856, 42.896224], [4.144147, 4.141361, 27.793837], [4.140866, 4.140719, 35.335362], [4.142655, 4.14221, 42.897328], [5.525407, 0.000997, 22.052041], [5.523601, 0.000425, 29.635631], [5.523195, -0.00014, 37.179726], [5.52354, 5.523128, 44.736415], [2.763928, 2.764163, 29.661381], [2.762753, 2.761934, 37.207719], [2.758826, 2.762829, 44.781357], [0.003304, 0.001559, 24.035866], [-7.7e-05, -8.3e-05, 31.559822], [-0.000546, 3e-06, 39.110092], [2.764991, 2.763629, 24.023893], [2.761923, 2.761917, 31.559822], [2.761707, 2.761871, 39.115594], [2.764023, 2.762162, 0.076563], [0.001139, 0.000732, 27.795152], [-0.000107, -0.000116, 35.335949], [0.000266, -0.000112, 42.887993], [2.762834, 2.762698, 27.792308], [2.761893, 2.761884, 35.335949], [2.761988, 2.761844, 42.907705], [2.764887, 0.001425, 25.944511], [2.761803, -6.9e-05, 33.472691], [2.761873, -0.000182, 41.026467], [0.002149, 2.762657, 25.912898], [4e-06, 2.761928, 33.472663], [-4.4e-05, 2.761815, 41.026477], [2.765351, 0.001956, 22.230716], [2.762406, 0.000143, 29.651934], [2.761982, -0.000163, 37.199207], [2.762941, 5.523933, 44.745272], [5.524122, 2.762467, 29.647525], [5.523781, 2.761841, 37.199235], [5.524469, 2.762184, 44.745282]]}}, "run_times": ["r²SCAN relaxation of a strained layer in the DFT code, 4 runs (20 atoms): 23 to 63 s each on 16 vCPUs (AMD EPYC, Intel Xeon).", "r²SCAN bands and permittivity of a strained layer in the DFT code, 2 runs (20 atoms): 101 to 108 s each on 16 vCPUs (Intel Xeon).", "r²SCAN, HSE06, dielectric-dependent hybrid and spin–orbit levels of a strained layer in the DFT code, 2 runs (20 atoms): 170 to 190 s each on 16 vCPUs (AMD EPYC, Intel Xeon).", "r²SCAN relaxation of the superlattice (120 atoms): 219 s on 16 vCPUs (Intel Xeon)."]}